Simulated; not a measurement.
{"formula": "Ca3CrN4", "space_group": "Pbca", "property": "spin–orbit splittings at the band edges", "method": {"name": "r²SCAN with spin–orbit coupling", "program": "dft", "known_error": "In our tests on 11 semiconductors with no atom heavier than tellurium, r²SCAN's split-off energies were typically 5% under the measured ones (in Carrier and Wei, arXiv:cond-mat/0403409), while its gaps are usually too narrow, and its spin splittings have had only one test against measurement (Sakano et al., arXiv:1205.3005)."}, "notes": ["The bands, and so the gap, were made self-consistent with spin–orbit coupling, with no atom moved.", "The crystal has an inversion, which with time reversal keeps every level twofold, so no band's spins are split.", "Coordinates of k are in the reciprocal axes of the conventional cell.", "The remaining notes are on the crystal's structure and ground state.", "The gap in r²SCAN is typically 20 to 30% too narrow, by our tests."], "values": {"r²SCAN_gap_without_the_coupling_eV": 1.89, "r²SCAN_gap_with_the_coupling_eV": 1.89, "valence_top_at": "near k = (0.12, 0, 0.12)", "conduction_bottom_at": "Γ", "valence_spin_splitting_meV": 0, "valence_spin_splitting_coefficient_α_eV_Å": 0, "conduction_spin_splitting_meV": 0, "conduction_spin_splitting_coefficient_α_eV_Å": 0}, "structure": {"cell": {"a": 8.981, "b": 10.711, "c": 9.741}, "sites": [["Ca", "8c", 0.0259, 0.1042, 0.1275], ["Ca", "8c", 0.132, 0.6424, 0.0255], ["Ca", "8c", 0.1962, 0.1146, 0.7105], ["Cr", "8c", 0.1915, 0.1119, 0.3991], ["N", "8c", 0.0592, 0.0054, 0.3415], ["N", "8c", 0.1117, 0.2246, 0.5004], ["N", "8c", 0.1859, 0.5305, 0.5042], ["N", "8c", 0.2137, 0.6775, 0.2628]], "relaxed_in": "r²SCAN", "starting_structure": "a guess, made by putting other elements into another crystal's structure, and relaxing or resizing it with learned potentials"}, "ground_state": {"method": "r²SCAN", "program": "dft", "energy_above_hull_meV_per_atom": 0, "magnetic_order": "none"}, "notes_on_the_results": {"notes": ["Without the coupling, neither edge is a threefold level that lies clear of the other bands, so no split-off energy is given."]}, "run_times": {"this_property": ["r²SCAN+SOC single point with band energies (64 atoms, 3×3×3 k-mesh, with a search for the band edges over many further k-points): 3.1 min on 16 vCPUs (Intel Xeon)."]}}